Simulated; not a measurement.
{"formula": "Y3Zn2Al9", "space_group": "Immm", "property": "plasma frequency and Fermi velocity", "method": {"name": "r²SCAN", "program": "The DFT code and BoltzTraP2 26.3.1", "known_error": "In our tests on 28 metals, its plasma frequencies missed the measured ones by 13% in the median and were mostly too high, most of all in the magnets Fe and FeSn, at 1.7 and 2.6 times the measured."}, "notes": ["BoltzTraP2 interpolated the bands from 980 irreducible k-points. The sums over the Fermi surface are at 300 K, without spin–orbit coupling. The plasma frequency is Drude's, unscreened. All electrons are taken to have one mean free path λ, which isn't calculated. Correlations that make electrons heavier are left out."], "values": {"plasma_frequency_eV": 3.93, "rms_fermi_velocity_1e5_m_per_s": 6.53, "resistivity_times_mean_free_path_1e-16_ohm_m2": 22.7, "lowest_plasma_frequency_eV": 3.63, "highest_plasma_frequency_eV": 4.43, "resistivity_times_mean_free_path_along_best_axis_1e-16_ohm_m2": 19.2, "resistivity_times_mean_free_path_along_worst_axis_1e-16_ohm_m2": 25.1}, "structure": {"cell": {"a": 4.259, "b": 10.035, "c": 12.363}, "sites": [["Y", "2a", 0, 0, 0], ["Y", "4i", 0, 0, 0.315], ["Zn", "4h", 0, 0.2084, 0.5], ["Al", "2d", 0.5, 0, 0.5], ["Al", "8l", 0, 0.2773, 0.1359], ["Al", "8l", 0, 0.3716, 0.3404]], "relaxed_in": "r²SCAN", "starting_structure": "a calculated one from the Alexandria database"}, "ground_state": {"method": "r²SCAN", "program": "dft", "energy_above_hull_meV_per_atom": 39, "magnetic_order": "none"}, "notes_on_the_results": {"notes": ["The plasma frequency is 4.43 eV along c, 3.69 along a and 3.63 along b, with a root mean square of 3.93. On their own k-mesh, these sums have 0.26 states per eV and atom at the Fermi level.", "The resistivity times λ is 19.2 × 10⁻¹⁶ Ω m² along c, 24.8 along a and 25.1 along b, with a harmonic mean of 22.7."]}, "run_times": {"this_property": ["r²SCAN single point with band energies, 7 runs (14 atoms, 160 k-points): from 8 s (bands at 54 k-points) to 24 s (bands at 980 k-points) on 16 vCPUs (AMD EPYC), summing to 1.8 min.", "BoltzTraP2, band interpolation and Boltzmann transport, 4 runs (14 atoms): from 4 s (5 bands, 54 irreducible k-points) to 9 s (6 bands, 980 irreducible k-points) on 4 vCPUs (AMD EPYC), summing to 23 s.", "Together these used 30 vCPU-minutes."]}}